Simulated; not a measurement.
{"formula": "Ag3Ga2AlSe6", "space_group": "I-4", "property": "refractive index and optical absorption", "method": {"name": "r²SCAN by independent particles, moved to HSE06's gap, without excitons, local fields, phonons or spin–orbit coupling", "program": "dft", "known_error": "In our tests on 54 crystals with direct gaps over 1.2 eV, it missed the refractive index measured below the gap by 3% on average, while Abbe numbers were about a quarter too high, and absorption near the edge was often only half the measured."}, "notes": ["The onsets share the error of HSE06's gap. In our tests on 80 compounds of Cu or Ag, HSE06 missed the measured gap by 0.35 eV on average, and was usually too narrow.", "The remaining notes are on the crystal's structure and ground state.", "r²SCAN puts Cu's and Ag's filled d levels too high, so such a compound's gap is typically 0.6 to 1.1 eV too narrow, and can close."], "caution": "Some of these results are doubtful; see the notes after them.", "values": {"refractive_index_at_long_wavelengths": 2.59, "electronic_permittivity": 6.69, "refractive_index_at_589_nm": 2.89, "refractive_index_at_589_nm_by_polarisation": {"across c": 2.94, "along c": 2.8}, "birefringence_at_long_wavelengths": 0.045, "birefringence_at_589_nm": 0.131, "abbe_number": null, "onset_of_direct_absorption_at_1_per_μm_eV": 1.84, "onset_above_band_gap_eV": 0.16, "onset_of_direct_absorption_at_10_per_μm_eV": 2.96, "direct_absorption_at_589_nm_per_μm": 3.4, "efficiency_of_an_ideal_solar_cell_0.5_μm_thick_by_direct_absorption_percent": 24.6}, "structure": {"cell": {"a": 6.013, "c": 32.902}, "sites": [["Ag", "2a", 0, 0, 0], ["Ag", "2c", 0, 0.5, 0.25], ["Ag", "4e", 0, 0, 0.3341], ["Ag", "4f", 0, 0.5, 0.5832], ["Ga", "2b", 0, 0, 0.5], ["Ga", "2d", 0, 0.5, 0.75], ["Ga", "4e", 0, 0, 0.1667], ["Al", "4f", 0, 0.5, 0.0832], ["Se", "8g", 0.2147, 0.2506, 0.1244], ["Se", "8g", 0.2151, 0.251, 0.4581], ["Se", "8g", 0.2182, 0.2505, 0.7918]], "relaxed_in": "r²SCAN", "starting_structure": "a guess, made by putting other elements into another crystal's structure, and relaxing or resizing it with learned potentials"}, "ground_state": {"method": "r²SCAN", "program": "dft", "energy_above_hull_meV_per_atom": 0, "magnetic_order": "none"}, "notes_on_the_results": {"notes": ["Every transition is moved up by 0.55 eV, which makes the least direct gap 1.69 eV, as in HSE06. That is also its band gap.", "The transition across r²SCAN's least direct gap, at Γ, is allowed: its Kane energy 2|p|²/m is 2.60 eV, as a mean over polarisations (0.00 across c and 7.8 along c).", "Some polarisation reaches 1 per μm at 1.71 eV, and at 1.96 eV all of them do, a spread of 0.25 eV. By axis, it is first reached at 1.96 eV across c and 1.71 eV along c.", "Up to 9 eV, the mean ε₂, smoothed, has peaks of 5.6 at 3.5 eV, 8.6 at 5.7 eV and 8.3 at 6.9 eV.", "Light of 589 nm lies above the direct gap, so the index there is the real part of a complex one, which we haven't tested and which can change fast with the wavelength. The mean index rises by 0.0960 from 656 to 486 nm, for an Abbe number of 19.7, which doesn't count, since the crystal absorbs at or near those wavelengths.", "Sunlight (AM1.5G) offers 22.8 mA/cm² above the band gap of 1.69 eV, of which a film 500 nm thick on a mirror, with no reflection at its front, absorbs 19.3. With only the radiative loss of a perfect absorber with that gap, a film's efficiency would be 24.6%."]}, "run_times": {"this_property": ["HSE06 single point with band energies (24 atoms, 25 k-points, bands at 5 k-points): 90 s on 32 vCPUs (AMD EPYC).", "r²SCAN single point with independent-particle optics (24 atoms, 49 k-points, 109 empty bands): 12 min on 16 vCPUs (AMD EPYC).", "r²SCAN single point with independent-particle optics (24 atoms, 49 k-points, 1 k-point for the optics, 36 empty bands): 94 s on 4 vCPUs (AMD EPYC).", "Together these used 4.0 vCPU-hours."]}}